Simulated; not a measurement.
{"formula": "Hf9Mo4Fe", "space_group": "P6_3/mmc", "property": "orbital make-up of the electronic states", "method": {"name": "r²SCAN, with Löwdin's projections of the states", "program": "our DFT code", "known_error": "In our tests on 61 crystals, our DFT code and VASP agreed within 0.05 eV on a centre and 1 point on a share nine times in ten, but another choice of orbitals often changes a share by 10 to 60% of itself, and typically moves a centre by 0.1 eV, or by 0.3 for an early metal's d and 0.7 for a metal's p."}, "notes": ["Our DFT code projects the states on free atoms' orbitals, made orthogonal by Löwdin's method, and our own script averages over energy, so counts and shares are approximate.", "A shell's centre is the mean energy of the middle 80% of its filled states, over all its element's atoms, and its marks are the means around their 10% and 90% points. Its count includes its share of the bonds, so a formally empty shell has one too.", "Energies are from the Fermi level, and states are counted down to −12 eV, or −17 for Hf 5d and Mo 4d. A shell may have gaps between its marks, so its centre is a mean and needn't be a level. Weight in a distant band can pull a mark far out, and the centre too.", "Densities of states are of both spins, and are converged to about 5%, except beside narrow peaks and in dips. Those at the Fermi level are averaged over about 0.1 eV, so beside a steep edge they take in its tail.", "The rest of the states lies in shells that aren't named, such as most elements' outer s, or in no orbital, as between the atoms. Most metals' empty p shells aren't projected on, so their neighbours' counts and shares take in part of that weight.", "These states are calculated without spin–orbit coupling, which would split Hf 5d.", "The remaining notes are on the crystal's structure and ground state.", "r²SCAN puts the magnetic metals Cr, Fe and Co too low in energy beside many of their compounds, so one that has been made can seem unstable, most of all where that element is among its competing phases."], "caution": "The crystal's structure or ground state is in some doubt; see the notes after the results.", "structure": {"cell": {"a": 8.664, "c": 8.392}, "sites": [["Hf", "6h", 0.5408, 0.0816, 0.25], ["Hf", "12k", 0.202, 0.404, 0.0588], ["Mo", "2a", 0, 0, 0], ["Mo", "6h", 0.8888, 0.7776, 0.25], ["Fe", "2c", "1/3", "2/3", 0.25]], "relaxed_in": "r²SCAN", "starting_structure": "a calculated one from the Materials Project"}, "values": {"filled_shells": {"Hf 5d": {"electrons_per_atom": 3.0, "centre_eV": -1.69, "lower_mark_eV": -3.6, "upper_mark_eV": -0.4}, "Mo 4d": {"electrons_per_atom": 5.3, "centre_eV": -2.04, "lower_mark_eV": -3.8, "upper_mark_eV": -0.5}, "Fe 3d": {"electrons_per_atom": 7.0, "centre_eV": -1.78, "lower_mark_eV": -2.9, "upper_mark_eV": -0.5}}, "states_at_the_fermi_level_per_eV_per_atom": 0.98, "mean_states_per_eV_per_atom_in_ranges_from_the_fermi_level": {"−1.5 to 0 eV": 1.21, "−0.3 to 0 eV": 1.02, "0 to 0.3 eV": 0.87, "0 to 1.5 eV": 0.81}, "shares_at_the_fermi_level_percent": {"Hf 5d": 50, "Mo 4d": 25, "Fe 3d": 8, "the rest": 17}, "states_at_the_fermi_level_per_eV_per_atom_of_its_element": {"Hf 5d": 0.77, "Mo 4d": 0.85, "Fe 3d": 1.12}}, "ground_state": {"method": "r²SCAN", "program": "our DFT code", "energy_above_hull_meV_per_atom": 13, "magnetic_order": "ferromagnetic", "kind_of_order_is_decided_in_this_method": false}, "notes_on_the_results": {"notes": ["Within 1.5 eV of the Fermi level the density of states, per eV and atom and averaged over about 0.1 eV, is highest (1.57) at −1.40 eV. It stays above half of that from −2.28 to +0.18 eV, which reaches beyond those 1.5 eV. Within 1.5 eV of the Fermi level it is lowest (0.49) at +0.40 eV.", "The remaining notes are on the crystal's structure and ground state.", "The magnetic order is undecided, since the lowest states are too close to rank with confidence. DFT often gives a metal weak moments that the real one lacks, so this one's may not be real."]}, "run_times": {"this_property": ["Our DFT code, r²SCAN single point with density of states, 3 runs (28 atoms, 648-point k-mesh for the density of states, spin-polarised): from 6.5 min (5×5×5 k-mesh) to 11 min (7×7×7 k-mesh) on 16 vCPUs (AMD EPYC), summing to 25 min."]}}